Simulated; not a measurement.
{"formula": "HfFe2P2", "space_group": "P-3m1", "property": "electric field gradients and quadrupole couplings", "method": {"name": "r²SCAN", "program": "dft", "known_error": "In our tests on 74 crystals, none a known magnet or with a U, 83 quadrupole couplings lay typically 10% from the measured ones, but small ones can be far off, and in four salts with nearly degenerate d orbitals Fe's Mössbauer splittings were mostly 1.6 to 3 times too large."}, "notes": ["The gradients are for atoms at rest. Vzz is the tensor's principal value of largest size. A coupling is the size of eQVzz/h, for the isotope's tabulated quadrupole moment Q (Stone, IAEA, INDC(NDS)-0833, 2021).", "Spin–orbit coupling is left out, which can move the gradients at and beside Hf. In our tests it moved some heavy elements' by next to nothing, and Bi's in Bi₂Se₃ by over half.", "The gradients are those of the magnetic state, whose order, uneven filling of the orbitals or slight distortion can give a site a gradient or an asymmetry that the structure's symmetry forbids. Where it makes a site's atoms differ, the largest is given. An NQR line leaves out the hyperfine field of that order, which would split it.", "The remaining notes are on the crystal's structure and ground state.", "r²SCAN puts the magnetic metals Cr, Fe and Co too low in energy beside many of their compounds, so one that has been made can seem unstable, most of all where that element is among its competing phases.", "r²SCAN can give a metal moments that are too large, or that the real one lacks, and can choose the wrong order."], "caution": "Some of these results are doubtful; see the notes after them.", "values": {"sites": {"Hf": {"Vzz_1e21_V_per_m2": -4.01, "asymmetry": 0.48, "Vzz_axis": "at 42° to its shortest bond (to P)", "isotope": "177Hf", "quadrupole_coupling_size_MHz": 327, "highest_NQR_line_MHz": 68.4}, "Fe": {"Vzz_1e21_V_per_m2": 0.95, "asymmetry": 0.34}, "P": {"Vzz_1e21_V_per_m2": 1.43, "asymmetry": 0.33}}}, "structure": {"cell": {"a": 3.748, "c": 5.943}, "sites": [["Hf", "1a", 0, 0, 0], ["Fe", "2d", "1/3", "2/3", 0.3519], ["P", "2d", "1/3", "2/3", 0.7348]], "relaxed_in": "r²SCAN", "starting_structure": "a calculated one from the Alexandria database"}, "ground_state": {"method": "r²SCAN", "program": "dft", "energy_above_hull_meV_per_atom": 58, "magnetic_order": "antiferromagnetic"}, "notes_on_the_results": {"notes": ["At Fe and P, a coarser mesh of k-points may change the gradient by up to a quarter, or by 0.04 × 10²¹ V/m² where it is small.", "The remaining notes are on the crystal's structure and ground state.", "In its magnetic order, a distortion strains the crystal by up to 0.5%, which is averaged out in the structure that is given."]}, "run_times": {"this_property": ["r²SCAN single point with electric field gradients, 2 runs (10 atoms, spin-polarised): 58 s (1,296 k-points) and 1.8 min (3,024 k-points) on 16 vCPUs (AMD EPYC)."]}}